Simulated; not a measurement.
{"formula": "CaCo5Ge3", "space_group": "Cmcm", "property": "Bader charges", "method": {"name": "r²SCAN, with Bader's analysis of the density", "program": "our DFT code", "known_error": "In our tests on over 100 crystals, our DFT code's and VASP's mean charges of an element differed by 0.01 e in the median, and by about 0.3 e at most, in perchlorates, where our DFT code's match a calculation with all the electrons."}, "notes": ["Sites are numbered by element in the order of the structure's list, and are given only where an element's atoms differ by 0.05 e or more.", "A Bader charge is not an oxidation state: in a salt it's usually smaller, and in an alloy it also counts how the atoms share the space.", "Our own script averages the atoms' charges, and gives any maximum of the density on a bond between two like atoms of a non-metal or metalloid to those atoms.", "Electrons between the atoms, as in an electride, count as an atom's unless the density has a maximum there.", "The remaining notes are on the crystal's structure and ground state.", "r²SCAN puts the magnetic metals Cr, Fe and Co too low in energy beside many of their compounds, so one that has been made can seem unstable, most of all where that element is among its competing phases.", "r²SCAN can give a metal moments that are too large, or that the real one lacks, and can choose the wrong order."], "values": {"mean_charges_e": {"Ca": 1.43, "Co": -0.09, "Ge": -0.33}, "charges_of_unlike_sites_e": {"Co1": 0.25, "Co2": -0.24, "Co3": -0.1, "Ge1": -0.25, "Ge2": -0.37}, "mean_basin_volumes_Å3": {"Ca": 13.5, "Co": 13.1, "Ge": 17.8}}, "structure": {"cell": {"a": 3.948, "b": 12.532, "c": 10.686}, "sites": [["Ca", "4c", 0, 0.2021, 0.25], ["Co", "4a", 0, 0, 0], ["Co", "8f", 0, 0.1839, 0.555], ["Co", "8f", 0, 0.4619, 0.1397], ["Ge", "4c", 0, 0.9034, 0.25], ["Ge", "8f", 0, 0.3654, 0.5505]], "relaxed_in": "r²SCAN", "starting_structure": "a calculated one from the Alexandria database"}, "ground_state": {"method": "r²SCAN", "program": "our DFT code", "energy_above_hull_meV_per_atom": 69, "magnetic_order": "ferromagnetic"}, "run_times": {"this_property": ["Our DFT code, r²SCAN single point with Bader charges (18 atoms, 432 k-points, spin-polarised): 5.4 min on 16 vCPUs (Intel Xeon)."]}}